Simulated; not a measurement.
{"formula": "Zr3NbAl8", "space_group": "R3m", "property": "orbital make-up of the electronic states", "method": {"name": "r²SCAN, with Löwdin's projections of the states", "program": "our DFT code", "known_error": "In our tests on 61 crystals, our DFT code and VASP agreed within 0.05 eV on a centre and 1 point on a share nine times in ten, but another choice of orbitals often changes a share by 10 to 60% of itself, and typically moves a centre by 0.1 eV, or by 0.3 for an early metal's d and 0.7 for a metal's p."}, "notes": ["Our DFT code projects the states on free atoms' orbitals, made orthogonal by Löwdin's method, and our own script averages over energy, so counts and shares are approximate.", "A shell's centre is the mean energy of the middle 80% of its filled states, over all its element's atoms, and its marks are the means around their 10% and 90% points. Its count includes its share of the bonds, so a formally empty shell has one too.", "Energies are from the Fermi level, and states are counted down to −17 eV. A shell may have gaps between its marks, so its centre is a mean and needn't be a level. Weight in a distant band can pull a mark far out, and the centre too.", "Densities of states are of both spins, and are converged to about 5%, except beside narrow peaks and in dips. Those at the Fermi level are averaged over about 0.1 eV, so beside a steep edge they take in its tail.", "The rest of the states lies in shells that aren't named, such as most elements' outer s, or in no orbital, as between the atoms. Most metals' empty p shells aren't projected on, so their neighbours' counts and shares take in part of that weight."], "values": {"filled_shells": {"Zr 4d": {"electrons_per_atom": 3.2, "centre_eV": -1.99, "lower_mark_eV": -5.1, "upper_mark_eV": -0.4}, "Nb 4d": {"electrons_per_atom": 4.4, "centre_eV": -1.97, "lower_mark_eV": -4.7, "upper_mark_eV": -0.5}, "Al 3p": {"electrons_per_atom": 2.3, "centre_eV": -4.07, "lower_mark_eV": -8.3, "upper_mark_eV": -1.5}}, "states_at_the_fermi_level_per_eV_per_atom": 0.41, "mean_states_per_eV_per_atom_in_ranges_from_the_fermi_level": {"−1.5 to 0 eV": 0.47, "−0.3 to 0 eV": 0.26, "0 to 0.3 eV": 0.4, "0 to 1.5 eV": 0.6}, "shares_at_the_fermi_level_percent": {"Zr 4d": 53, "Nb 4d": 23, "Al 3p": 16, "the rest": 9}, "states_at_the_fermi_level_per_eV_per_atom_of_its_element": {"Zr 4d": 0.86, "Nb 4d": 1.12, "Al 3p": 0.095}}, "structure": {"cell": {"a": 5.255, "c": 25.757}, "sites": [["Zr", "3a", 0, 0, 0], ["Zr", "3a", 0, 0, 0.1261], ["Zr", "3a", 0, 0, 0.503], ["Nb", "3a", 0, 0, 0.6255], ["Al", "3a", 0, 0, 0.3135], ["Al", "3a", 0, 0, 0.8138], ["Al", "9b", 0.1664, 0.8336, 0.8975], ["Al", "9b", 0.1668, 0.8332, 0.3964]], "relaxed_in": "r²SCAN", "starting_structure": "a calculated one from the Alexandria database"}, "ground_state": {"method": "r²SCAN", "program": "our DFT code", "energy_above_hull_meV_per_atom": 32, "magnetic_order": "none"}, "notes_on_the_results": {"notes": ["Within 1.5 eV of the Fermi level the density of states, per eV and atom and averaged over about 0.1 eV, is highest (0.81) at +0.85 eV. Within 1.5 eV of the Fermi level it is lowest (0.15) at −0.25 eV."]}, "run_times": {"this_property": ["Our DFT code, r²SCAN single point with density of states (12 atoms, 8×8×8 k-mesh, 15×15×15 k-mesh for the density of states): 44 s on 16 vCPUs (AMD EPYC)."]}}